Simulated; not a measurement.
{"formula": "Sb2Te3", "space_group": "R-3m", "property": "a dopant's or impurity's charge states, levels and formation energy", "of": {"defect": "interstitial C"}, "series": ["Guests between the atoms in Sb2Te3 (R-3m)", "C between the atoms in different crystals"], "results": {"r²SCAN+rVV10": {"method": {"name": "r²SCAN+rVV10 supercell at one k-point, searched from several starting structures in PBEsol, corrected for its size, and set against HSE06's band edges, with the energies of the states that are stable or nearly so from a larger supercell of 95 atoms at four k-points", "program": "VASP 6.6.1 for the supercells and the alignment of the band edges, and our DFT code for the host's permittivities, gap in HSE06 and competing phases, with our own scripts for the search, the relaxations and the size correction", "known_error": "As it's run here, against 10 measured levels of interstitials (all in Si or Ge), this method was 0.08 eV off on average, or 7% of the gap (18% at worst), where guessing mid-gap is 27% off. Any that it didn't find in the gap (2) count as at its edge. That passed our mark. For impurities of all sorts it missed our pass mark in Ge, since it lacked over a fifth of the levels and it often mistook the change from one guest to another: 29 levels were 24% of the gap off on average, and mostly too high. The tests of the method as it's run here weren't blind: the calculation, and our rules for which values count, were refined after results on those cases had been seen, though nothing was fitted to them. Formation energies were checked only for 8 interstitial 3d metals in Si, and were 0.43 eV (16%) from measured ones on average, and mostly too low.", "formation_energies": "They are VASP's, all raised by 0.01 eV, which is our DFT code's difference from it on single points at a charge of −2, each with its own elements. That is because VASP's PAW files here are lighter."}, "values": {"host_band_gap_in_HSE06_eV": 0.43, "stable_charges": [0, -1, -2], "transition_levels": [{"charges": "0/-1", "rests_on": "a hydrogen-like model with r²SCAN's band mass", "above_valence_band_eV": 0.0, "below_conduction_band_eV": 0.43, "kind": "shallow acceptor"}, {"charges": "-1/-2", "rests_on": "a hydrogen-like model with r²SCAN's band mass", "above_valence_band_eV": 0.0, "below_conduction_band_eV": 0.43, "kind": "shallow acceptor"}], "formation_energy_with_fermi_level_at_valence_band_top_eV": {"+4": 4.27, "0": 3.79, "-1": 3.79, "-2": 3.79}, "formation_energy_with_fermi_level_in_mid_gap_eV": 3.36, "growth_for_these_energies": {"favours_the_defect": "most", "chemical_potentials_from_elements_at_0_K_eV": {"C": 0.0}, "in_equilibrium_with": ["elemental C"]}}, "bader_charges": {"method": "Bader's partition of r²SCAN+rVV10's density in our DFT code, on VASP's structures and spins, in units of e. They are usually much smaller than formal charges.", "by_the_cell's_charge": {"−2": {"guest": -1.34, "nearest_neighbours": [{"element": "Sb", "count": 3, "mean_charge": 0.76, "in_the_perfect_crystal": 0.59}, {"element": "Te", "count": 1, "mean_charge": -0.02, "in_the_perfect_crystal": -0.5}]}}}, "second_code": {"method": "Our DFT code repeated the stable states in r²SCAN+rVV10 as single points on VASP's structures and spins, with its own PAW files and its own energies of the elements. It then searched each for a lower electronic state, with the spin free and the atoms held. The structures, the band edges, any change in a larger supercell and any hydrogen-like estimate are taken from the first calculation, so those aren't checked.", "formation_energy_from_the_elements_in_mid_gap": {"VASP_eV": 3.35, "dft_eV": 3.36, "difference_as_percent": 0.3}, "search_by_charge": {"−2": "It found no state more than 0.05 eV lower."}}}, "HSE06": {"method": {"name": "HSE06 supercell at one k-point, with the atoms relaxed from where r²SCAN+rVV10 left them after a search in PBEsol, and corrected for its size, with r²SCAN+rVV10's changes of energy in a larger supercell of 95 atoms at four k-points", "program": "Our DFT code, after the semilocal runs in VASP 6.6.1, with our own scripts for the search, the relaxations and the size correction", "known_error": "As it's run here, against 9 measured levels of interstitials (all in Si or Ge), this method was 0.13 eV off on average, or 12% of the gap (28% at worst), where guessing mid-gap is 26% off. Any that it didn't find in the gap (2) count as at its edge. That missed our pass mark, since it lacked over a fifth of the levels. It gave no value for 1 more. For impurities of all sorts it missed our pass mark in Ge, since it lacked over a fifth of the levels and it often mistook the change from one guest to another: 30 levels were 24% of the gap off on average, and mostly too high. The tests of the method as it's run here weren't blind: the calculation, and our rules for which values count, were refined after results on those cases had been seen, though nothing was fitted to them."}, "values": {"host_band_gap_eV": 0.47, "stable_charges": [0, -1, -2], "transition_levels": [{"charges": "0/-1", "rests_on": "a hydrogen-like model with r²SCAN's band mass", "above_valence_band_eV": 0.0, "below_conduction_band_eV": 0.47, "kind": "shallow acceptor"}, {"charges": "-1/-2", "rests_on": "a hydrogen-like model with r²SCAN's band mass", "above_valence_band_eV": 0.0, "below_conduction_band_eV": 0.47, "kind": "shallow acceptor"}]}}, "DD-RSH-CAM": {"method": {"name": "DD-RSH-CAM supercell at one k-point, with the atoms relaxed from where r²SCAN+rVV10 left them after a search in PBEsol, and corrected for its size, with r²SCAN+rVV10's changes of energy in a larger supercell of 95 atoms at four k-points", "program": "Our DFT code, after the semilocal runs in VASP 6.6.1, with our own scripts for the search, the relaxations and the size correction", "known_error": "As it's run here, against 9 measured levels of interstitials (all in Si or Ge), this method was 0.23 eV off on average, or 20% of the gap (54% at worst), and mostly too high, where guessing mid-gap is 26% off. Any that it didn't find in the gap (2) count as at its edge. That missed our pass mark, since it lacked over a fifth of the levels. It gave no value for 1 more. For impurities of all sorts it missed our pass mark in Ge, since it lacked over a fifth of the levels and it often mistook the change from one guest to another: 30 levels were 23% of the gap off on average, and mostly too high. The tests of the method as it's run here weren't blind: the calculation, and our rules for which values count, were refined after results on those cases had been seen, though nothing was fitted to them."}, "values": {"host_band_gap_eV": 0.28, "stable_charges": [0, -1, -2], "transition_levels": [{"charges": "0/-1", "rests_on": "a hydrogen-like model with r²SCAN's band mass", "above_valence_band_eV": 0.0, "below_conduction_band_eV": 0.28, "kind": "shallow acceptor"}, {"charges": "-1/-2", "rests_on": "a hydrogen-like model with r²SCAN's band mass", "above_valence_band_eV": 0.0, "below_conduction_band_eV": 0.28, "kind": "shallow acceptor"}]}}}, "agreement": "The functionals r²SCAN+rVV10, HSE06 and DD-RSH-CAM agree that this defect can turn negative (an acceptor level), and that it is stable at a charge of 0, −1 and −2. A level counts here however deep it is, and needn't dope the crystal. Of the levels that can be compared, (0/−1) differs most: r²SCAN+rVV10, HSE06 and DD-RSH-CAM make it shallow by the same hydrogen-like model, and differ by under 1% of the gap. These results aren't independent: the hybrids start from r²SCAN+rVV10's structures and spins, or from each other's, and try no other charge, and r²SCAN+rVV10 takes HSE06's band edges.", "formation_energy_from_the_elements_in_mid_gap": {"about": "The guest comes from its element at 0 K, and any atom that it replaces returns to its own, so no compound limits their chemical potentials. The Fermi level is in the middle of HSE06's gap, and each method has its own lowest charge there. The elements have r²SCAN's structures and magnetic orders in each method, but for weak moments and moves worth under 0.05 eV, and any change that r²SCAN found in a larger supercell is added in each. Unless it's noted otherwise, the r²SCAN and rev-vdW-DF2 values are VASP's, shifted by our DFT code's difference from it on single points in r²SCAN. The HSE06 value comes from the same code and supercells as its levels, with no dispersion forces. The rev-vdW-DF2 value comes from single points in VASP on r²SCAN's structures and spins, at each charge within 0.5 eV of the lowest in r²SCAN. HSE06's and rev-vdW-DF2's formation energies haven't been checked against measurements.", "r²SCAN+rVV10": {"program": "VASP, shifted towards our DFT code", "charge": -2, "energy_eV": 3.36}, "HSE06": {"program": "our DFT code", "charge": -2, "energy_eV": 3.38, "by_charge_with_fermi_level_at_valence_band_top_eV": {"−2": 3.85}}, "rev-vdW-DF2": {"program": "VASP, shifted towards our DFT code", "charge": -2, "energy_eV": 3.24}, "agreement": {"on_the_sign": "they agree", "spread_eV": 0.14, "spread_as_percent_of_the_mean_size": 4}}, "explaining_quantities": {"about": "These are for the first supercell, and the charges that came out stable, except those whose energy is only an estimate. Each functional relaxes from the last one's structure, and stops once it's predicted to gain under 8 meV more (16 in r²SCAN, after its first step), so distances may be a few hundredths of an Å off its own minimum, or still the last one's. One k-point can split bonds that should be equal, by as much as 6% for a soft centre in a narrow gap, and so a splitting of that size doesn't show a real distortion. A guest's move off its site may be false too. Orbitals are Kohn–Sham ones at the supercell's one k-point, which misses the band edges, and count from that functional's own valence-band top with no correction for the cell's charge, so they aren't transition levels. The nearest atoms needn't all be bonded.", "host_band_edges_on_r²SCAN+rVV10's_structure_with_the_mean_potentials_aligned": {"r²SCAN+rVV10": {"valence_band_top_eV": 0.0, "conduction_band_bottom_eV": 0.26}, "HSE06": {"valence_band_top_eV": -0.16, "conduction_band_bottom_eV": 0.27}}, "host_static_permittivity_in_r²SCAN_principal_values": [32.1, 232.4, 232.4], "r²SCAN+rVV10": {"moments_and_shares": "within VASP's atomic spheres", "by_charge": {"-2": {"nearest_atoms_Å": {"Te": [2.12], "Sb": [2.23, 2.24, 2.26]}, "largest_move_of_a_host_atom_Å": 0.73, "the_cell's_moment_μB": 0, "highest_filled_orbital": {"eV": -0.24, "percent_on_the_guest": 2}, "lowest_empty_orbital": {"eV": 0.38, "percent_on_the_guest": 1}}}}, "HSE06": {"moments_and_shares": "Hirshfeld's and Voronoi's, in our DFT code", "by_charge": {"-2": {"nearest_atoms_Å": {"Te": [2.11], "Sb": [2.2, 2.22, 2.23]}, "largest_move_of_a_host_atom_Å": 0.73, "the_cell's_moment_μB": 0, "highest_filled_orbital": {"eV": -0.22, "percent_on_the_guest": 2}, "lowest_empty_orbital": {"eV": 0.66, "percent_on_the_guest": 1}}}}, "DD-RSH-CAM": {"moments_and_shares": "Hirshfeld's and Voronoi's, in our DFT code", "by_charge": {"-2": {"nearest_atoms_Å": {"Te": [2.11], "Sb": [2.22, 2.23, 2.25]}, "largest_move_of_a_host_atom_Å": 0.72, "the_cell's_moment_μB": 0, "highest_filled_orbital": {"eV": -0.24, "percent_on_the_guest": 2}, "lowest_empty_orbital": {"eV": 0.47, "percent_on_the_guest": 1}}}}}, "structure": {"host": {"relaxed_in": "r²SCAN+rVV10", "relaxed_by": "our DFT code", "cell": {"a": 4.286, "c": 30.922}, "sites": [["Sb", "6c", 0, 0, 0.3973], ["Te", "3a", 0, 0, 0], ["Te", "6c", 0, 0, 0.2145]], "starting_structure": "a measured one from the Crystallography Open Database"}, "defect_in_r²SCAN+rVV10": {"supercell_vectors_Å": [[10.716, -3.712, 0.0], [-4.286, 2.475, -10.307], [0.0, 14.849, 0.0]], "the_16_nearest_atoms_from_the_guest_by_charge_Å": {"-2": [["Te", 0.14, 0.01, 2.11], ["Sb", 1.86, 1.0, -0.71], ["Sb", -1.84, 1.06, -0.71], ["Sb", 0.01, -2.15, -0.68], ["Te", -2.12, -1.3, -2.46], ["Te", 0.11, 2.5, -2.46], ["Te", 2.26, -1.41, -2.42], ["Te", -4.12, -0.01, 1.37], ["Sb", -2.15, -1.29, 3.56], ["Te", -1.99, 3.63, 1.4], ["Te", -2.07, -3.62, 1.46], ["Te", 2.18, 3.63, 1.38], ["Sb", 0.05, 2.63, 3.61], ["Sb", 2.43, -1.33, 3.5], ["Te", 2.23, -3.65, 1.44], ["Te", 4.37, -0.05, 1.44]]}}}, "notes": {"on all the methods": ["Charges from +4 to −2 were calculated, in a supercell of 50 atoms whose images lie 11.3 Å apart. There, at one mean-value k-point, away from Γ, VASP relaxed 81 defect structures with PBEsol, and then, with r²SCAN+rVV10, the best at each charge that the defect held. A relaxation stops, often at its first step in the second functional, once it is predicted to gain under 4 meV more in the first or 8 meV in the second (16 after its first step), and that gain is counted. One that runs out of steps may have up to 50 meV left. The size correction (after Kumagai and Oba) uses a static permittivity of 32 to over 200 by axis. Across a direct gap of only 0.29 eV that permittivity may be too large, and so the correction too small. It may also be unconverged. Of the structures in PBEsol, 24 began from random places, at charges of +4 and −2, and six of these came to no usable end. Where PBEsol left other forms near the best there, the lowest few were relaxed in r²SCAN+rVV10 too. Last, twelve in PBEsol began from the best structure of a nearby charge. That stage found no clearly lower state that is counted.", "Only its likeliest places and some random ones were calculated, so a lower one may have been missed.", "A guest that takes a host atom's site, and leaves that atom between the others, can count as this defect too, but the search often misses such forms. The values aren't compared with those of the two as separate defects, which may cost less.", "Only the nearest neighbours are listed, so longer bonds may be left out.", "Every value leaves out spin–orbit coupling, which in r²SCAN+rVV10 narrows the host's gap by 0.16 eV (59%).", "The host was relaxed with its symmetry kept. On a coarser k-mesh that both codes took, VASP's gap with the supercell's PAW files differs from our DFT code's in HSE06 by −0.080 eV (−18.4%), and in DD-RSH-CAM by −0.078 eV (−27.9%). The conduction-band bottom is set by our DFT code's gap, so depths below it from VASP's cells would change by as much against VASP's own.", "DD-RSH-CAM's share of exact exchange comes from the electronic permittivity in r²SCAN, and wasn't made self-consistent. Fitted to the screening in the random-phase approximation on r²SCAN's bands, its inverse range is 1.18 Å⁻¹.", "Spin–orbit coupling closes the host's gap in r²SCAN, or nearly does, and may invert its bands, so that gap's change may understate how far the edges move.", "The search can still miss a lower structure. In 91 settled defects of a random sample, twelve further random starting structures at each charge that they held lowered the least energy at some Fermi level by over 0.1 eV in 11, in r²SCAN's first supercell. The median of those falls was 0.4 eV (17% of the gap), and the largest 1.9 eV. Counting unstable charges too, 27 of 424 states fell by over 0.1 eV. This record's values include no such further random structures.", "To scale any error here, 0.1 eV is 23% of this crystal's gap in HSE06. The tests and other runs of ours that the methods' notes cite mostly used earlier builds of the programs."], "on r²SCAN+rVV10": ["Aligned by the mean electrostatic potential, HSE06's valence-band top lies 0.16 eV below r²SCAN+rVV10's, and its conduction-band bottom 0.02 eV above r²SCAN+rVV10's, whose gap is 0.26 eV with the supercell's settings. Unless it is said below, a deep level stays put while those edges move, so its depth changes by that edge's shift.", "With r²SCAN+rVV10, VASP also relaxed the states that are stable or nearly so in a larger supercell, of 95 atoms whose images lie 14.9 Å apart, and corrected them likewise. That changed their energies by +0.09 eV at −2. In that cell they and the perfect crystal were last relaxed with four k-points in place of one, which by itself changed their energies by up to 0.07 eV. The results include those changes, while the structures are the first cell's. Any other charge takes the change of the nearest one that was repeated. Counting from the valence-band top, the first cell alone gave (0/−1) shallow, under 0.01 eV from the valence-band top by a hydrogen-like model; (−1/−2) shallow, under 0.01 eV from the valence-band top by a hydrogen-like model.", "The level (0/−1) is shallow: no deeper state of its hole was found by a search that began in PBEsol, and a hydrogen-like model with a calculated band mass of 0.13 free-electron masses binds it by under 0.01 eV. The level (−1/−2) is shallow: no deeper state of its hole was found by a search that began in PBEsol, and a hydrogen-like model with a calculated band mass of 0.13 free-electron masses binds it by under 0.01 eV. No positive state was found to be stable in the gap (though the crossing (+4/−2) lies only 0.08 eV inside the valence band).", "At a charge of −2, it has 1 Te at 2.12 Å and 3 Sb at 2.23 to 2.26 Å, and one Te atom has moved 0.7 Å away from it.", "At a charge of +4 it or the atoms near it can rearrange, but the best such structure that was found misses being stable by 0.48 eV where it comes nearest: it has 1 Sb at 2.19 Å and 3 Te at 2.21 to 2.24 Å, and one Sb atom has moved 0.9 Å away from it, and two Te have formed a bond of 2.99 Å.", "With the Fermi level at the valence-band top, the formation energy is 4.43 eV at a charge of +3, 4.48 eV at +2 and 4.63 eV at +1. By these runs those charges are never stable, and in a larger cell the defect may not keep them.", "The chemical potentials rest on energies at 0 K in r²SCAN+rVV10, by our DFT code, of the elements, the host and any competing phases, each relaxed within its symmetry and searched for lower magnetic states in small cells. Those phases were picked from lists of known and predicted crystals by earlier calculations and learned potentials' estimates, so one may have been missed. Unmeasured cells that seem to be only the host with a little of the guest weren't counted."], "on HSE06": ["Our DFT code then relaxed the perfect cell and seven of the defect's structures in HSE06, on the same lattice but without dispersion forces. The perfect cell's atoms moved by up to 0.03 Å, which gained 0.04 eV, and the defect's structures were given the same moves beforehand. The valence-band top and the gap of 0.47 eV are HSE06's by our DFT code for the crystal's own cell, whose atoms were relaxed likewise, but on a k-mesh and with its symmetry kept. That widened the gap by 0.04 eV.", "At each structure's end our DFT code searched for a lower electronic state, with the net spin free. The atoms were held in that search, so it can miss a state that is lower only once they have moved. For the states that count it found none more than 0.03 eV lower.", "With r²SCAN+rVV10, VASP also relaxed the states that are stable or nearly so in a larger supercell, of 95 atoms whose images lie 14.9 Å apart, and corrected them likewise. That changed their energies by +0.09 eV at −2. In that cell they and the perfect crystal were last relaxed with four k-points in place of one, which by itself changed their energies by up to 0.07 eV. HSE06 wasn't run in that cell, and its energies at those charges are given the same changes. Any other charge takes the change of the nearest one that was repeated.", "As the Fermi level rises through the gap, the defect's charge goes from 0 to −1, then −2. (0/−1) is shallow: no deeper state of its hole was found, and a hydrogen-like model with a calculated band mass of 0.13 free-electron masses binds it by under 0.01 eV. (−1/−2) is shallow: no deeper state of its hole was found, and a hydrogen-like model with a calculated band mass of 0.13 free-electron masses binds it by under 0.01 eV. No positive state was found to be stable in the gap (though the crossing (+4/−2) lies only 0.05 eV inside the valence band).", "Counting from the valence-band top, the study from r²SCAN+rVV10's energies, in HSE06's gap of 0.43 eV on r²SCAN's structure, has (0/−1) shallow, under 0.01 eV from the valence-band top by a hydrogen-like model; (−1/−2) shallow, under 0.01 eV from the valence-band top by a hydrogen-like model.", "At a charge of −2, it has 1 Te at 2.11 Å and 3 Sb at 2.20 to 2.23 Å, and one Te atom has moved 0.7 Å away from it.", "At a charge of +4 it can rearrange, but the best such structure that was found misses being stable by 0.32 eV where it comes nearest: it has 1 Sb at 2.17 Å and 3 Te at 2.20 Å, and one Sb atom has moved 0.9 Å away from it, and two Te have formed a bond of 2.88 Å.", "In HSE06 some of the charge is in a band at a charge of −1, so that state is left out.", "The defect's own relaxation in HSE06 gained 0.07 eV at +4, 0.05 eV at +3, 0.10 eV at +2, 0.06 eV at +1, 0.04 eV at 0 and 0.04 eV at −2.", "These further numbers aren't settled. A state at a charge of −1 isn't counted, since some of the charge is in a band. If it is counted, then by HSE06's own states, at +4, +3, +2, +1, 0, −1 and −2, (−1/−2) lies 0.12 eV inside the valence band. The energy of so spread a hole depends on the cell. At its one k-point, the perfect crystal's highest filled level lies 0.29 eV below the valence-band top, and the hole gains up to 0.08 eV by exchange with itself.", "A shallow level's depth isn't the hybrid's own, since the model takes the mass and permittivity that the study in r²SCAN used."], "on DD-RSH-CAM": ["Our DFT code then relaxed the perfect cell and seven of the defect's structures in DD-RSH-CAM, on the same lattice but without dispersion forces. The perfect cell's atoms moved by up to 0.01 Å, which gained 0.00 eV, and the defect's structures were given the same moves beforehand. The valence-band top and the gap of 0.28 eV are DD-RSH-CAM's by our DFT code for the crystal's own cell, whose atoms were relaxed likewise, but on a k-mesh and with its symmetry kept. That hardly changed the gap. DD-RSH-CAM's share of exact exchange falls from 100% at short range to 3% at long range, which is the inverse of the crystal's electronic permittivity, and is half way between at 0.4 Å.", "At each structure's end our DFT code searched for a lower electronic state, with the net spin free. The atoms were held in that search, so it can miss a state that is lower only once they have moved. For the states that count it found none more than 0.03 eV lower.", "With r²SCAN+rVV10, VASP also relaxed the states that are stable or nearly so in a larger supercell, of 95 atoms whose images lie 14.9 Å apart, and corrected them likewise. That changed their energies by +0.09 eV at −2. In that cell they and the perfect crystal were last relaxed with four k-points in place of one, which by itself changed their energies by up to 0.07 eV. DD-RSH-CAM wasn't run in that cell, and its energies at those charges are given the same changes. Any other charge takes the change of the nearest one that was repeated.", "As the Fermi level rises through the gap, the defect's charge goes from 0 to −1, then −2. (0/−1) is shallow: no deeper state of its hole was found, and a hydrogen-like model with a calculated band mass of 0.13 free-electron masses binds it by under 0.01 eV. (−1/−2) is shallow: no deeper state of its hole was found, and a hydrogen-like model with a calculated band mass of 0.13 free-electron masses binds it by under 0.01 eV. No positive state was found to be stable in the gap (though the crossing (+4/−2) lies only 0.17 eV inside the valence band).", "Counting from the valence-band top, the study from r²SCAN+rVV10's energies, in HSE06's gap of 0.4 eV, has (0/−1) shallow, under 0.01 eV from the valence-band top by a hydrogen-like model; (−1/−2) shallow, under 0.01 eV from the valence-band top by a hydrogen-like model.", "At a charge of −2, it has 1 Te at 2.11 Å and 3 Sb at 2.22 to 2.25 Å, and one Te atom has moved 0.7 Å away from it.", "In DD-RSH-CAM some of the charge is in a band at a charge of −1, so that state is left out.", "The defect's own relaxation in DD-RSH-CAM gained 0.02 eV at +4, 0.01 eV at +3, 0.02 eV at +2, 0.01 eV at +1, 0.01 eV at 0 and 0.01 eV at −2.", "These further numbers aren't settled. A state at a charge of −1 isn't counted, since some of the charge is in a band. If it is counted, then by DD-RSH-CAM's own states, at +4, +3, +2, +1, 0, −1 and −2, (−1/−2) lies 0.16 eV inside the valence band. The energy of so spread a hole depends on the cell. At its one k-point, the perfect crystal's highest filled level lies 0.30 eV below the valence-band top, and the hole gains up to 0.05 eV by exchange with itself.", "A shallow level's depth isn't the hybrid's own, since the model takes the mass and permittivity that the study in r²SCAN used."]}, "run_times": ["HSE06 single point, with a search for lower states, in our DFT code (50 atoms): 703 s on 8 vCPUs (Intel Xeon).", "HSE06 relaxation, with a search for lower states, in our DFT code, 8 runs (50 to 51 atoms): 843 to 2,338 s each on 8 vCPUs (Intel Xeon).", "HSE06 band edges of the host in our DFT code, 2 runs (5 atoms): 10 to 24 s each on 16 vCPUs (AMD EPYC, Intel Xeon).", "HSE06 relaxation of the host's own cell in our DFT code (5 atoms): 22 s on 8 vCPUs (Intel Xeon).", "DD-RSH-CAM single point, with a search for lower states, in our DFT code (50 atoms): 834 s on 8 vCPUs (Intel Xeon).", "DD-RSH-CAM relaxation, with a search for lower states, in our DFT code, 8 runs (50 to 51 atoms): 813 to 1,961 s each on 8 vCPUs (Intel Xeon).", "DD-RSH-CAM band edges of the host in our DFT code, 2 runs (5 atoms): 15 to 34 s each on 16 vCPUs (AMD EPYC, Intel Xeon).", "DD-RSH-CAM relaxation of the host's own cell in our DFT code (5 atoms): 43 s on 8 vCPUs (Intel Xeon).", "HSE06 single point of a reference in our DFT code (4 atoms): 16 s on 8 vCPUs (AMD EPYC).", "r²SCAN+rVV10 single point, with a search for lower states, in our DFT code, 2 runs (50 to 51 atoms): 55 to 73 s each on 8 vCPUs (AMD EPYC).", "r²SCAN+rVV10 single point of a reference in our DFT code (4 atoms): 4 s on 8 vCPUs (AMD EPYC)."]}